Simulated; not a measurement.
{"formula": "Zr2IrIn", "space_group": "P4/mmm", "property": "electric field gradients and quadrupole couplings", "method": {"name": "r²SCAN", "program": "dft", "known_error": "These runs use the DFT code's usual PAW data, as the ground state did."}, "notes": ["The gradients are for atoms at rest. Vzz is the tensor's principal value of largest size. A coupling is the size of eQVzz/h, for the isotope's tabulated quadrupole moment Q (Stone, IAEA, INDC(NDS)-0833, 2021).", "Spin–orbit coupling is left out, which can move the gradients at and beside Ir and In. In our tests it moved some heavy elements' by next to nothing, and Bi's in Bi₂Se₃ by over half.", "The gradients are those of the magnetic state, whose order, uneven filling of the orbitals or slight distortion can give a site a gradient or an asymmetry that the structure's symmetry forbids. Where it makes a site's atoms differ, the largest is given. An NQR line leaves out the hyperfine field of that order, which would split it."], "caution": "Some of these results are doubtful; see the notes after them.", "values": {"sites": {"Zr": {"Vzz_1e21_V_per_m2": -0.51, "asymmetry": 0.0, "isotope": "91Zr", "quadrupole_coupling_size_MHz": 2.16, "highest_NQR_line_MHz": 0.647}, "Ir": {"Vzz_1e21_V_per_m2": -14.4, "asymmetry": 0.0, "Vzz_axis": "along c", "isotope": "191Ir", "quadrupole_coupling_size_MHz": 285, "highest_NQR_line_MHz": 142}, "In": {"Vzz_1e21_V_per_m2": -13.3, "asymmetry": 0.0, "isotope": "115In", "quadrupole_coupling_size_MHz": 249, "highest_NQR_line_MHz": 41.5}}}, "structure": {"cell": {"a": 3.073, "c": 8.418}, "sites": [["Zr", "2g", 0, 0, 0.2171], ["Ir", "1c", 0.5, 0.5, 0], ["In", "1d", 0.5, 0.5, 0.5]], "relaxed_in": "r²SCAN", "starting_structure": "a calculated one from the Alexandria database"}, "ground_state": {"method": "r²SCAN", "program": "dft", "energy_above_hull_meV_per_atom": 85, "magnetic_order": "antiferromagnetic"}, "notes_on_the_results": {"notes": ["By Löwdin's projections in the DFT code, Ir's d orbitals hold 7.92 electrons, and dxy + dx²−y² − (dxz + dyz)/2 − dz² is −0.02, with z along the axis of Vzz. These counts move charge from anions to cations, so they compare only between sites with like neighbours, and to about 0.03 electron. A positive imbalance makes Vzz more positive, but uneven p orbitals, which aren't counted, often outweigh it.", "The gradient at Ir is less sure than the known error says.", "At Zr and In, a coarser mesh of k-points may change the gradient by up to a quarter, or by 0.04 × 10²¹ V/m² where it is small.", "The remaining notes are on the crystal's structure and ground state.", "DFT often gives a metal weak moments that the real one lacks, so this one's may not be real."]}, "run_times": {"this_property": ["r²SCAN single point with electric field gradients (8 atoms, 2,646 k-points, spin-polarised): 24 s on 16 vCPUs (AMD EPYC).", "r²SCAN single point with electric field gradients on a coarser k-mesh as a check (8 atoms, 1,156 k-points, spin-polarised): 70 s on 4 vCPUs (Intel Xeon).", "r²SCAN single point (8 atoms, 1,350 k-points, spin-polarised): 80 s on 16 vCPUs (Intel Xeon).", "Together these used 32 vCPU-minutes."]}}